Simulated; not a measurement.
{"series": "Ru–H pairs in conductors", "what_changes": "the host", "about": "These values are gathered from the members' own records, and the series may have further members that aren't given here. A pair of members is compared in the methods that have both. The methods disagree on it if two put it in opposite orders, each by more than any stated margin, and it's otherwise too close to tell if one is within that margin. Signs are counted likewise. A percentage is null where the mean size is within the margin. Agreement between methods doesn't show that they're right.", "quantities": [{"quantity": "the greatest binding energy among the forms calculated, positive where the two attract, in eV", "methods_and_checks": [{"for": ["Al, with Ru (in place of Al) and H (between the sites)"], "about": "Plane-wave PAW DFT in VASP 6.6.1, at 0 K and with no zero-point energy, in one periodic supercell of the ideal crystal. The learned potential PET-MAD proposed starts, and r²SCAN relaxed them. PBEsol and RPBE are single points on those structures, scaled to each one's own volume, and might themselves prefer others. r²SCAN is corrected to a denser k-mesh, on which the other two ran self-consistently. All three share r²SCAN's correction for elastic images. Against five measured pairs of substitutional metals in Cu and Ag, r²SCAN's mean error is 0.03 eV (29%), and it missed our mark on their differences, so close members may be out of order. It binds six measured pairs with interstitial guests in Nb and Ta 8 to 80% too weakly, which met our mark for two interstitials, and missed it for an interstitial with a substitutional guest. Compounds haven't been checked. In three tests in Al and Cu, a larger cell moved r²SCAN's values by 0.001 to 0.08 eV (2 to 60%)."}, {"for": ["Cu, with Ru (in place of Cu) and H (between the sites)", "Mo, with Ru (in place of Mo) and H (between the sites)"], "about": "Plane-wave PAW DFT in VASP 6.6.1, at 0 K and with no zero-point energy, in one periodic supercell of the ideal crystal. The learned potential PET-MAD proposed starts, and r²SCAN relaxed them. PBEsol and RPBE are single points on those structures, scaled to each one's own volume, and might themselves prefer others. All three share r²SCAN's corrections for a denser k-mesh and for elastic images. Against five measured pairs of substitutional metals in Cu and Ag, r²SCAN's mean error is 0.03 eV (29%), and it missed our mark on their differences, so close members may be out of order. It binds six measured pairs with interstitial guests in Nb and Ta 8 to 80% too weakly, which met our mark for two interstitials, and missed it for an interstitial with a substitutional guest. Compounds haven't been checked. In three tests in Al and Cu, a larger cell moved r²SCAN's values by 0.001 to 0.08 eV (2 to 60%)."}], "members": [{"member": "Al, with Ru (in place of Al) and H (between the sites)", "note": "r²SCAN's are 3.33 Å apart.", "r²SCAN": 0.084, "PBEsol": 0.069, "RPBE": 0.067}, {"member": "Cu, with Ru (in place of Cu) and H (between the sites)", "note": "r²SCAN's are 1.73 Å apart.", "r²SCAN": 0.311, "PBEsol": 0.294, "RPBE": 0.349}, {"member": "Mo, with Ru (in place of Mo) and H (between the sites)", "note": "r²SCAN's are 1.75 Å apart.", "r²SCAN": 0.107, "PBEsol": 0.126, "RPBE": 0.113}], "agreement": {"margin": 0.02, "all methods": {"on_each_member's_sign": {"agree": 3, "disagree": 0}, "on_each_pair's_order": {"agree": 3, "disagree": 0}}, "PBEsol against r²SCAN": {"on_each_member's_sign": {"agree": 3, "disagree": 0}, "on_each_pair's_order": {"agree": 3, "disagree": 0}, "mean_difference": -0.00433, "mean_absolute_difference_as_percent_of_the_mean_size": 10.2, "mean_absolute_difference_in_changes_between_members_as_percent_of_their_mean_size": 15.9}, "RPBE against r²SCAN": {"on_each_member's_sign": {"agree": 3, "disagree": 0}, "on_each_pair's_order": {"agree": 3, "disagree": 0}, "mean_difference": 0.009, "mean_absolute_difference_as_percent_of_the_mean_size": 12.2, "mean_absolute_difference_in_changes_between_members_as_percent_of_their_mean_size": 24.2}}}, {"quantity": "the binding energy of the closest form calculated (r²SCAN's lowest of any within 0.15 Å of the least distance), positive where the two attract, in eV", "methods_and_checks": [{"for": ["Al, with Ru (in place of Al) and H (between the sites)"], "about": "Plane-wave PAW DFT in VASP 6.6.1, at 0 K and with no zero-point energy, in one periodic supercell of the ideal crystal. The learned potential PET-MAD proposed starts, and r²SCAN relaxed them. PBEsol and RPBE are single points on those structures, scaled to each one's own volume, and might themselves prefer others. r²SCAN is corrected to a denser k-mesh, on which the other two ran self-consistently. All three share r²SCAN's correction for elastic images. Against five measured pairs of substitutional metals in Cu and Ag, r²SCAN's mean error is 0.03 eV (29%), and it missed our mark on their differences, so close members may be out of order. It binds six measured pairs with interstitial guests in Nb and Ta 8 to 80% too weakly, which met our mark for two interstitials, and missed it for an interstitial with a substitutional guest. Compounds haven't been checked. In three tests in Al and Cu, a larger cell moved r²SCAN's values by 0.001 to 0.08 eV (2 to 60%)."}, {"for": ["Cu, with Ru (in place of Cu) and H (between the sites)", "Mo, with Ru (in place of Mo) and H (between the sites)"], "about": "Plane-wave PAW DFT in VASP 6.6.1, at 0 K and with no zero-point energy, in one periodic supercell of the ideal crystal. The learned potential PET-MAD proposed starts, and r²SCAN relaxed them. PBEsol and RPBE are single points on those structures, scaled to each one's own volume, and might themselves prefer others. All three share r²SCAN's corrections for a denser k-mesh and for elastic images. Against five measured pairs of substitutional metals in Cu and Ag, r²SCAN's mean error is 0.03 eV (29%), and it missed our mark on their differences, so close members may be out of order. It binds six measured pairs with interstitial guests in Nb and Ta 8 to 80% too weakly, which met our mark for two interstitials, and missed it for an interstitial with a substitutional guest. Compounds haven't been checked. In three tests in Al and Cu, a larger cell moved r²SCAN's values by 0.001 to 0.08 eV (2 to 60%)."}], "members": [{"member": "Al, with Ru (in place of Al) and H (between the sites)", "note": "r²SCAN's are 1.72 Å apart.", "r²SCAN": -0.047, "PBEsol": -0.01, "RPBE": -0.028}, {"member": "Cu, with Ru (in place of Cu) and H (between the sites)", "note": "r²SCAN's are 1.73 Å apart.", "r²SCAN": 0.311, "PBEsol": 0.294, "RPBE": 0.349}, {"member": "Mo, with Ru (in place of Mo) and H (between the sites)", "note": "r²SCAN's are 1.75 Å apart.", "r²SCAN": 0.107, "PBEsol": 0.126, "RPBE": 0.113}], "agreement": {"margin": 0.02, "all methods": {"on_each_member's_sign": {"agree": 2, "disagree": 0, "too_close_to_tell": 1}, "on_each_pair's_order": {"agree": 3, "disagree": 0}}, "PBEsol against r²SCAN": {"on_each_member's_sign": {"agree": 2, "disagree": 0, "too_close_to_tell": 1}, "on_each_pair's_order": {"agree": 3, "disagree": 0}, "mean_difference": 0.013, "mean_absolute_difference_as_percent_of_the_mean_size": 15.7, "mean_absolute_difference_in_changes_between_members_as_percent_of_their_mean_size": 15.1}, "RPBE against r²SCAN": {"on_each_member's_sign": {"agree": 3, "disagree": 0}, "on_each_pair's_order": {"agree": 3, "disagree": 0}, "mean_difference": 0.021, "mean_absolute_difference_as_percent_of_the_mean_size": 13.5, "mean_absolute_difference_in_changes_between_members_as_percent_of_their_mean_size": 8.9}}}]}